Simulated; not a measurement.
{"formula": "Ca6ON2F3", "space_group": "C2/m", "property": "band gap", "method": {"name": "HSE06, without phonons or spin–orbit coupling", "program": "dft", "known_error": "We have no test on such magnets, and in our tests on 44 magnetic insulators of 3d metals HSE06 missed the measured gap by 0.7 eV on average."}, "notes": ["Whether the gap is direct is judged in the zone of the magnetic cell, which is twice as large as the crystal's primitive cell and folds its bands.", "The remaining notes are on the crystal's structure and ground state.", "r²SCAN can choose the wrong magnetic order, or give one to a crystal that really has none."], "structure": {"cell": {"a": 5.962, "b": 10.833, "c": 6.037, "beta": 105.02}, "sites": [["Ca", "4i", 0.2825, 0, 0.7852], ["Ca", "8j", 0.2236, 0.1674, 0.2253], ["O", "2a", 0, 0, 0], ["N", "4g", 0, 0.334, 0], ["F", "2d", 0, 0.5, 0.5], ["F", "4h", 0, 0.2244, 0.5]], "relaxed_in": "r²SCAN", "starting_structure": "a calculated one from the Alexandria database"}, "values": {"band_gap_eV": 1.28, "gap_type": "indirect", "least_direct_gap_eV": 1.56}, "ground_state": {"method": "r²SCAN", "program": "dft", "energy_above_hull_meV_per_atom": 77, "band_gap_eV": 0.92, "magnetic_order": "antiferromagnetic"}, "notes_on_the_results": {"notes": ["The remaining notes are on the crystal's structure and ground state.", "Each spin is spread over several atoms or lies between them. The spin density's absolute value adds up to 0.91 μB per formula unit, and the moments within atomic spheres, without their signs, to 0.16. The state that counts as parallel spins has a net moment of 1.00 μB per formula unit."]}, "run_times": {"this_property": ["HSE06 single point with band energies (24 atoms, 18 k-points, bands at 8 k-points, spin-polarised): 85 s on 16 vCPUs (Intel Xeon)."]}}